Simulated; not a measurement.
{"formula": "BaLaGe", "space_group": "Cmcm", "property": "electric field gradients and quadrupole couplings", "method": {"name": "r²SCAN", "program": "dft", "known_error": "These runs use the DFT code's usual PAW data, as the ground state did."}, "notes": ["The gradients are for atoms at rest. Vzz is the tensor's principal value of largest size. A coupling is the size of eQVzz/h, for the isotope's tabulated quadrupole moment Q (Stone, IAEA, INDC(NDS)-0833, 2021).", "The gradients are those of the magnetic state, whose order, uneven filling of the orbitals or slight distortion can give a site a gradient or an asymmetry that the structure's symmetry forbids. Where it makes a site's atoms differ, the largest is given. An NQR line leaves out the hyperfine field of that order, which would split it.", "The remaining notes are on the crystal's structure and ground state.", "r²SCAN can give a metal moments that are too large, or that the real one lacks, and can choose the wrong order."], "caution": "Some of these results are doubtful; see the notes after them.", "structure": {"cell": {"a": 4.499, "b": 13.405, "c": 7.364}, "sites": [["Ba", "4c", 0, 0.2844, 0.25], ["La", "4a", 0, 0, 0], ["Ge", "4c", 0, 0.5947, 0.25]], "relaxed_in": "r²SCAN", "starting_structure": "a calculated one from the Alexandria database"}, "values": {"sites": {"Ba": {"Vzz_1e21_V_per_m2": -7.77, "asymmetry": 0.53, "isotope": "137Ba", "quadrupole_coupling_size_MHz": 44.3, "highest_NQR_line_MHz": 23.2}, "La": {"Vzz_1e21_V_per_m2": 29.6, "asymmetry": 0.19, "Vzz_axis": "at 87° to its shortest bond (to Ge)", "isotope": "139La", "quadrupole_coupling_size_MHz": 147, "highest_NQR_line_MHz": 31.5}, "Ge": {"Vzz_1e21_V_per_m2": -7.15, "asymmetry": 0.54, "isotope": "73Ge", "quadrupole_coupling_size_MHz": 33.9, "highest_NQR_line_MHz": 5.51}}}, "ground_state": {"method": "r²SCAN", "program": "dft", "energy_above_hull_meV_per_atom": null, "magnetic_order": "antiferromagnetic"}, "notes_on_the_results": {"notes": ["At Ba and Ge, a coarser mesh of k-points may change the gradient by up to a quarter, or by 0.04 × 10²¹ V/m² where it is small.", "The remaining notes are on the crystal's structure and ground state.", "We don't give the energy above the hull, which is in doubt."]}, "run_times": {"this_property": ["r²SCAN single point with electric field gradients (24 atoms, 224 k-points, spin-polarised): 5.4 min on 16 vCPUs (Intel Xeon).", "r²SCAN single point with electric field gradients on a coarser k-mesh as a check (24 atoms, 96 k-points, spin-polarised): 3.1 min on 16 vCPUs (Intel Xeon).", "Together these used 2.2 vCPU-hours."]}}